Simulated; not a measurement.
{"formula": "GdBiO2Br2", "space_group": "P4mm", "property": "band gap", "method": {"name": "HSE06, without phonons or spin–orbit coupling, but for the values that name the coupling", "program": "dft", "known_error": "In our tests on 56 compounds of Tl, Pb or Bi, HSE06 without spin–orbit coupling missed the measured gap by 0.5 eV on average, and was usually too wide."}, "notes": ["Whether the gap is direct is judged in the zone of the magnetic cell, which is twice as large as the crystal's primitive cell and folds its bands.", "That is with the moments along c, and is only an estimate, since a magnet's band edges may be other states in the two methods.", "The remaining notes are on the crystal's structure and ground state.", "r²SCAN+rVV10 can choose the wrong magnetic order, or give one to a crystal that really has none."], "caution": "The crystal's structure or ground state is in some doubt; see the notes after the results.", "structure": {"cell": {"a": 3.905, "c": 8.024}, "sites": [["Gd", "1a", 0, 0, 0], ["Bi", "1b", 0.5, 0.5, 0.3], ["O", "2c", 0.5, 0, 0.1478], ["Br", "1a", 0, 0, 0.5027], ["Br", "1b", 0.5, 0.5, 0.8128]], "relaxed_in": "r²SCAN+rVV10", "starting_structure": "a calculated one, made by putting other elements into a structure from the Materials Project or the Crystallography Open Database and relaxing it with the learned potential PET-OMat"}, "values": {"band_gap_eV": 3.33, "gap_type": "indirect", "least_direct_gap_eV": 3.69, "band_gap_with_spin_orbit_eV": 2.9}, "ground_state": {"method": "r²SCAN+rVV10", "program": "dft", "energy_above_hull_meV_per_atom": 3, "band_gap_eV": 2.8, "band_gap_with_spin_orbit_eV": 2.38, "magnetic_order": "antiferromagnetic"}, "notes_on_the_results": {"notes": ["The gap with spin–orbit coupling is HSE06's, less the 0.43 eV that the coupling takes from the gap in r²SCAN+rVV10 on this structure.", "The remaining notes are on the crystal's structure and ground state.", "The crystal's relaxation moved far from the starting structure."]}, "run_times": {"this_property": ["HSE06 single point with band energies (12 atoms, 32 k-points, bands at 1 k-point, spin-polarised): 16 s on 16 vCPUs (AMD EPYC)."]}}